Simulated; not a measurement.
{"formula": "BaSrAs6", "space_group": "Cm", "property": "surface energy and work function", "of": {"face": "(1 1 0)", "terminations": ["half a plane of Ba, with As at 1.25 Å beneath it as cut", "half a plane of Ba, with As at 0.43 Å beneath it as cut"]}, "method": {"name": "r²SCAN+rVV10 on a slab", "program": "dft", "known_error": "In our r²SCAN tests, work functions were 0.2 eV too low on average and up to 0.7 (37 faces of 16 crystals), and five elements' mean surface energies within 21% of measurement; compounds' are untested."}, "notes": ["The surface stress is rough: in our test on one face of a metal, it went from 0.8 to 1.9 N/m with the mesh and the thickness.", "The cut leaves half of one plane on each side, and a face that ends in a whole plane can have very different values.", "The cut breaks 12.6 Ba–As (3.22 to 3.56 Å), 2.8 As–As (2.47 Å) and 2.8 Sr–As (3.33 Å) bonds per nm², for the two new faces together.", "The slab's two sides differ, so its energy and stress are their means, and any pair of numbers is in the order of the terminations.", "The slab is bare and stoichiometric. A learned potential (PET-OMat) chose its cut and starting positions, from which r²SCAN+rVV10 relaxed it, with its middle held. A reconstruction may have been missed, and no other thickness was tried."], "caution": "Some of these results are doubtful; see the notes after them.", "structure": {"cell": {"a": 9.909, "b": 7.727, "c": 5.959, "beta": 112.95}, "sites": [["Ba", "2a", 0, 0, 0], ["Sr", "2a", 0.3268, 0, 0.6703], ["As", "2a", 0.664, 0, 0.1252], ["As", "2a", 0.6623, 0, 0.5406], ["As", "4b", 0.0244, 0.2366, 0.5279], ["As", "4b", 0.3027, 0.2302, 0.152]], "relaxed_in": "r²SCAN+rVV10", "starting_structure": "a calculated one from the Open Quantum Materials Database", "slab": {"atoms": 48, "thickness_A": 17.7, "surface_cell": {"a": 6.28, "b": 11.64, "gamma": 77.0}}}, "values": {"mean_surface_energy_J_per_m2": 0.72, "work_function_eV": [2.85, 3.29], "mean_tensile_surface_stress_averaged_over_directions_N_per_m": 0.8, "outer_atoms_move_out_from_slab_middle_A": [{"Ba": -0.29}, {"Ba": -0.19}]}, "ground_state": {"method": "r²SCAN+rVV10", "program": "dft", "energy_above_hull_meV_per_atom": 8, "magnetic_order": "none"}, "notes_on_the_results": {"notes": ["Relaxing forms new As–As bonds of 2.49 Å in place of severed ones.", "It moves As atoms by up to 1.0 Å, so the values are of a face that has rearranged, and may no longer end as it was cut.", "Another cut of this face gives 0.75 J/m², as the mean of its two sides.", "Another cut of this face gives 0.74 J/m², as the mean of its two sides."]}, "run_times": {"this_property": ["The learned potential PET-OMat, first guess at the structure, which DFT may not use (8 atoms): 11 s on 4 vCPUs (Intel Xeon).", "The learned potential PET-OMat, screening and relaxations of candidate slabs, 3 runs (at most 112 atoms): from 58 s (1 face) to 2.3 min (12 faces) on 16 vCPUs, summing to 4.5 min.", "r²SCAN+rVV10 relaxation in a fixed cell, 6 runs (cell with vacuum): from 77 s (24 atoms, 35 k-points, 8 steps) to 5.3 min (48 atoms, 24 k-points, 7 steps) on 16 vCPUs (Intel Xeon), summing to 21 min.", "r²SCAN+rVV10 single point, 11 runs: from 34 s (8 atoms, 972 k-points) to 6.0 min (48 atoms, 35 k-points, cell with vacuum) on 16 vCPUs (Intel Xeon), summing to 27 min.", "r²SCAN+rVV10 single point with band energies (24 atoms, 90 k-points, bands at 29 k-points, cell with vacuum): 2.7 min on 16 vCPUs (Intel Xeon).", "Together these used 15 vCPU-hours.", "These runs were for 6 cuts of its faces together."]}}